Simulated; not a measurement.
{"formula": "La2Ir4AsP3", "space_group": "P-4m2", "property": "Bader charges", "method": {"name": "r²SCAN, with Bader's analysis of the density", "program": "our DFT code", "known_error": "In our tests on over 100 crystals, our DFT code's and VASP's mean charges of an element differed by 0.01 e in the median, and by about 0.3 e at most, in perchlorates, where our DFT code's match a calculation with all the electrons."}, "notes": ["Sites are numbered by element in the order of the structure's list, and are given only where an element's atoms differ by 0.05 e or more.", "A Bader charge is not an oxidation state: in a salt it's usually smaller, and in an alloy it also counts how the atoms share the space.", "Our own script averages the atoms' charges, and gives any maximum of the density on a bond between two like atoms of a non-metal or metalloid to those atoms.", "Electrons between the atoms, as in an electride, count as an atom's unless the density has a maximum there.", "The values leave out spin–orbit coupling."], "values": {"mean_charges_e": {"La": 1.6, "Ir": -0.61, "As": 0.04, "P": -0.26}, "charges_of_unlike_sites_e": {"Ir1": -0.48, "Ir2": -0.48, "Ir3": -0.74, "P1": -0.21, "P2": -0.28}, "mean_basin_volumes_Å3": {"La": 19.1, "Ir": 19.1, "As": 14.6, "P": 14.9}}, "structure": {"cell": {"a": 4.223, "c": 9.75}, "sites": [["La", "2g", 0, 0.5, 0.254], ["Ir", "1a", 0, 0, 0], ["Ir", "1b", 0.5, 0.5, 0], ["Ir", "2g", 0, 0.5, 0.6187], ["As", "1c", 0.5, 0.5, 0.5], ["P", "1d", 0, 0, 0.5], ["P", "2g", 0, 0.5, 0.8628]], "relaxed_in": "r²SCAN", "starting_structure": "a calculated one from the Alexandria database"}, "ground_state": {"method": "r²SCAN", "program": "our DFT code", "energy_above_hull_meV_per_atom": 62, "magnetic_order": "none"}, "run_times": {"this_property": ["Our DFT code, r²SCAN single point with Bader charges (10 atoms, 576 k-points): 50 s on 4 vCPUs (AMD EPYC)."]}}